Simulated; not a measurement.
{"material": "amorphous B₀.₉Sc₀.₁O₁.₂₉N₀.₁₄ on 4H-SiC", "family": "amorphous insulators on GaN and silicon carbide", "design": {"channel": "4H-SiC", "host": "B", "guest": "Sc", "share": 0.1, "nitrogen": 0.1}, "what": "one periodic stack of amorphous B₀.₉Sc₀.₁O₁.₂₉N₀.₁₄ and 4H-SiC(0001), with two interfaces", "formula": "Sc5B45C120H24N8O75Si120", "method": "Quenched from the melt with the learned potential PET-MAD, and partly relaxed in r²SCAN with the channel's inner planes held. The barriers use this stack's line-up, HSE06 edges for the channel, and dielectric-dependent PBE0 edges for the vibrating glass. The channel is two mirrored halves, whose backs are capped with hydrogen and face each other across a gap.", "check_against_measurements": {"summary": "Barriers for holes were compared with 18 photoemission values from three groups, mostly of simple oxides on GaN. A change of insulator within one group's values was 0.63 eV off, against 1.03 eV for predicting no change, but among the metal oxides alone it was hardly better than predicting no change. Barriers for electrons failed the same check (1.6 eV off, no better than no change), and oxynitrides, the interface's own dipole and the other properties are unchecked.", "properties": {"barrier for holes": {"bar": "missed, with an error in a change of 0.63 eV, where 0.5 was allowed and predicting no change gives 1.03", "least_change_taken_as_resolved": "0.65 eV"}}, "failed": {"barrier for electrons": "an error in a change of 1.63 eV, against a bar of 0.50 and 1.60 for predicting no change"}}, "known_limit": "Against 12 measured cases on GaN and SiC, ten of this method's conduction edges were within about 0.8 eV, as often high as low. MgO's was about 3 eV too low, and that of an oxide of Al and Ti 1.5 eV too high. So a change in the barrier for electrons between insulators was no better than predicting none.", "caveats": ["By our own rule, a cell is partly crystallised if its cations' strongest Bragg peak is over half a perfect crystal's. Glassy ones have 0.15 to 0.4 of it, and some lie between.", "The hybrid's gaps of these glasses can miss those of real films by about 2 eV either way. Silica's is 9.9 eV against a measured 8.9 (Afanas'ev and Stesmans, 2000), and MgO's barriers on GaN are 2.3 eV for holes and 0.1 for electrons, against a measured 1.2 and 2.8 (Supardan and colleagues, 2019)."], "quench_ps": 13.8, "partly_crystallised": false, "strongest_bragg_peak_of_the_cations": 0.16, "barriers_ev": {"electrons": 4.276, "holes": 1.278}, "r2scan_gap_at_one_k_point_ev": 0.117, "largest_force_left_ev_angstrom": 0.282, "structure_from_learned_potential": {"lattice_angstrom": [[9.228, 5.328, 0.0], [-9.228, 5.328, 0.0], [0.0, 0.0, 49.837]], "sites_fractional": [["Si", 0.9886, 0.4916, 0.5496], ["Si", 0.165, 0.8346, 0.5505], ["Si", 0.0008, 0.0043, 0.5484], ["Si", 0.1649, 0.3458, 0.5521], ["Si", 0.331, 0.6667, 0.5466], ["Si", 0.3446, 0.1751, 0.5511], ["Si", 0.4972, 0.5027, 0.5504], ["Si", 0.6662, 0.8327, 0.5497], ["Si", 0.4954, 0.9928, 0.55], ["Si", 0.6651, 0.337, 0.5492], ["Si", 0.8339, 0.6705, 0.55], ["Si", 0.8358, 0.1626, 0.5492], ["C", 0.1601, 0.6643, 0.5379], ["C", 0.3331, 0.0015, 0.5382], ["C", 0.172, 0.1749, 0.5398], ["C", 0.3317, 0.5011, 0.5367], ["C", 0.5007, 0.8329, 0.5361], ["C", 0.5016, 0.3385, 0.5366], ["C", 0.6663, 0.6674, 0.5378], ["C", 0.8316, 0.9974, 0.5361], ["C", 0.6654, 0.1645, 0.5393], ["C", 0.8311, 0.5028, 0.537], ["C", 0.001, 0.8366, 0.5376], ["C", 0.9971, 0.3312, 0.5365], ["Si", 0.1647, 0.666, 0.4994], ["Si", 0.3332, 0.0004, 0.4997], ["Si", 0.1684, 0.1692, 0.5003], ["Si", 0.3327, 0.4993, 0.4991], ["Si", 0.5007, 0.8336, 0.4987], ["Si", 0.5001, 0.3344, 0.4992], ["Si", 0.6665, 0.6665, 0.4996], ["Si", 0.8327, 0.9992, 0.4987], ["Si", 0.6663, 0.1661, 0.4999], ["Si", 0.8328, 0.5006, 0.4992], ["Si", 0.0003, 0.8338, 0.4994], ["Si", 0.9999, 0.3328, 0.4991], ["C", 0.1667, 0.5, 0.4868], ["C", 0.3333, 0.8333, 0.4868], ["C", 0.1667, 1.0, 0.4868], ["C", 0.3333, 0.3333, 0.4868], ["C", 0.5, 0.6667, 0.4868], ["C", 0.5, 0.1667, 0.4868], ["C", 0.6667, 0.5, 0.4868], ["C", 0.8333, 0.8333, 0.4868], ["C", 0.6667, 1.0, 0.4868], ["C", 0.8333, 0.3333, 0.4868], ["C", 0.0, 0.6667, 0.4868], ["C", 0.0, 0.1667, 0.4868], ["Si", 0.1667, 0.5, 0.4488], ["Si", 0.3333, 0.8333, 0.4488], ["Si", 0.1667, 1.0, 0.4488], ["Si", 0.3333, 0.3333, 0.4488], ["Si", 0.5, 0.6667, 0.4488], ["Si", 0.5, 0.1667, 0.4488], ["Si", 0.6667, 0.5, 0.4488], ["Si", 0.8333, 0.8333, 0.4488], ["Si", 0.6667, 1.0, 0.4488], ["Si", 0.8333, 0.3333, 0.4488], ["Si", 0.0, 0.6667, 0.4488], ["Si", 0.0, 0.1667, 0.4488], ["C", 0.1667, 0.6667, 0.4362], ["C", 0.3333, 0.0, 0.4362], ["C", 0.1667, 0.1667, 0.4362], ["C", 0.3333, 0.5, 0.4362], ["C", 0.5, 0.8333, 0.4362], ["C", 0.5, 0.3333, 0.4362], ["C", 0.6667, 0.6667, 0.4362], ["C", 0.8333, 0.0, 0.4362], ["C", 0.6667, 0.1667, 0.4362], ["C", 0.8333, 0.5, 0.4362], ["C", 0.0, 0.8333, 0.4362], ["C", 0.0, 0.3333, 0.4362], ["Si", 0.1667, 0.6667, 0.3983], ["Si", 0.3333, 0.0, 0.3983], ["Si", 0.1667, 0.1667, 0.3983], ["Si", 0.3333, 0.5, 0.3983], ["Si", 0.5, 0.8333, 0.3983], ["Si", 0.5, 0.3333, 0.3983], ["Si", 0.6667, 0.6667, 0.3983], ["Si", 0.8333, 0.0, 0.3983], ["Si", 0.6667, 0.1667, 0.3983], ["Si", 0.8333, 0.5, 0.3983], ["Si", 0.0, 0.8333, 0.3983], ["Si", 0.0, 0.3333, 0.3983], ["C", 1.0, 0.5, 0.3858], ["C", 0.1667, 0.8333, 0.3858], ["C", 0.0, 0.0, 0.3858], ["C", 0.1667, 0.3333, 0.3858], ["C", 0.3333, 0.6667, 0.3858], ["C", 0.3333, 0.1667, 0.3858], ["C", 0.5, 0.5, 0.3858], ["C", 0.6667, 0.8333, 0.3858], ["C", 0.5, 1.0, 0.3858], ["C", 0.6667, 0.3333, 0.3858], ["C", 0.8333, 0.6667, 0.3858], ["C", 0.8333, 0.1667, 0.3858], ["Si", 1.0, 0.5, 0.3478], ["Si", 0.1667, 0.8333, 0.3478], ["Si", 0.0, 0.0, 0.3478], ["Si", 0.1667, 0.3333, 0.3478], ["Si", 0.3333, 0.6667, 0.3478], ["Si", 0.3333, 0.1667, 0.3478], ["Si", 0.5, 0.5, 0.3478], ["Si", 0.6667, 0.8333, 0.3478], ["Si", 0.5, 1.0, 0.3478], ["Si", 0.6667, 0.3333, 0.3478], ["Si", 0.8333, 0.6667, 0.3478], ["Si", 0.8333, 0.1667, 0.3478], ["C", 0.1667, 0.6667, 0.3351], ["C", 0.3333, 0.0, 0.3351], ["C", 0.1667, 0.1667, 0.3351], ["C", 0.3333, 0.5, 0.3351], ["C", 0.5, 0.8333, 0.3351], ["C", 0.5, 0.3333, 0.3351], ["C", 0.6667, 0.6667, 0.3351], ["C", 0.8333, 0.0, 0.3351], ["C", 0.6667, 0.1667, 0.3351], ["C", 0.8333, 0.5, 0.3351], ["C", 0.0, 0.8333, 0.3351], ["C", 0.0, 0.3333, 0.3351], ["H", 0.1667, 0.6667, 0.3137], ["H", 0.3333, 0.0, 0.3137], ["H", 0.1667, 0.1667, 0.3137], ["H", 0.3333, 0.5, 0.3137], ["H", 0.5, 0.8333, 0.3137], ["H", 0.5, 0.3333, 0.3137], ["H", 0.6667, 0.6667, 0.3137], ["H", 0.8333, 0.0, 0.3137], ["H", 0.6667, 0.1667, 0.3137], ["H", 0.8333, 0.5, 0.3137], ["H", 0.0, 0.8333, 0.3137], ["H", 0.0, 0.3333, 0.3137], ["Si", 0.0047, 0.4976, 0.9988], ["Si", 0.167, 0.8299, 0.9985], ["Si", 0.996, 0.9971, 0.0003], ["Si", 0.1623, 0.3353, 0.9998], ["Si", 0.3368, 0.6691, 0.9994], ["Si", 0.3359, 0.1696, 0.9997], ["Si", 0.4984, 0.4978, 0.0003], ["Si", 0.6722, 0.8352, 0.0008], ["Si", 0.5059, 0.0014, 0.0], ["Si", 0.6694, 0.3355, 0.0078], ["Si", 0.8356, 0.6663, 0.999], ["Si", 0.8322, 0.1663, 0.0016], ["C", 0.1687, 0.6667, 0.0125], ["C", 0.3359, 0.0007, 0.0105], ["C", 0.1667, 0.1669, 0.011], ["C", 0.3333, 0.4998, 0.0122], ["C", 0.5046, 0.8357, 0.0124], ["C", 0.5009, 0.3336, 0.0135], ["C", 0.6669, 0.6645, 0.0118], ["C", 0.8342, 0.0015, 0.0139], ["C", 0.6663, 0.167, 0.0137], ["C", 0.8378, 0.5013, 0.0124], ["C", 0.0018, 0.8329, 0.0121], ["C", 0.9975, 0.3313, 0.0134], ["Si", 0.167, 0.6666, 0.0501], ["Si", 0.3331, 0.9993, 0.0499], ["Si", 0.1662, 0.1665, 0.05], ["Si", 0.333, 0.5004, 0.0503], ["Si", 0.5004, 0.8335, 0.0505], ["Si", 0.4995, 0.3334, 0.0517], ["Si", 0.6667, 0.6666, 0.0502], ["Si", 0.8339, 0.0003, 0.0511], ["Si", 0.6664, 0.1659, 0.0519], ["Si", 0.8353, 0.5013, 0.0511], ["Si", 0.0004, 0.8332, 0.0502], ["Si", 0.0002, 0.3333, 0.0508], ["C", 0.1667, 0.5, 0.063], ["C", 0.3333, 0.8333, 0.063], ["C", 0.1667, 1.0, 0.063], ["C", 0.3333, 0.3333, 0.063], ["C", 0.5, 0.6667, 0.063], ["C", 0.5, 0.1667, 0.063], ["C", 0.6667, 0.5, 0.063], ["C", 0.8333, 0.8333, 0.063], ["C", 0.6667, 1.0, 0.063], ["C", 0.8333, 0.3333, 0.063], ["C", 0.0, 0.6667, 0.063], ["C", 0.0, 0.1667, 0.063], ["Si", 0.1667, 0.5, 0.101], ["Si", 0.3333, 0.8333, 0.101], ["Si", 0.1667, 1.0, 0.101], ["Si", 0.3333, 0.3333, 0.101], ["Si", 0.5, 0.6667, 0.101], ["Si", 0.5, 0.1667, 0.101], ["Si", 0.6667, 0.5, 0.101], ["Si", 0.8333, 0.8333, 0.101], ["Si", 0.6667, 1.0, 0.101], ["Si", 0.8333, 0.3333, 0.101], ["Si", 0.0, 0.6667, 0.101], ["Si", 0.0, 0.1667, 0.101], ["C", 0.1667, 0.6667, 0.1137], ["C", 0.3333, 0.0, 0.1137], ["C", 0.1667, 0.1667, 0.1137], ["C", 0.3333, 0.5, 0.1137], ["C", 0.5, 0.8333, 0.1137], ["C", 0.5, 0.3333, 0.1137], ["C", 0.6667, 0.6667, 0.1137], ["C", 0.8333, 0.0, 0.1137], ["C", 0.6667, 0.1667, 0.1137], ["C", 0.8333, 0.5, 0.1137], ["C", 0.0, 0.8333, 0.1137], ["C", 0.0, 0.3333, 0.1137], ["Si", 0.1667, 0.6667, 0.1516], ["Si", 0.3333, 0.0, 0.1516], ["Si", 0.1667, 0.1667, 0.1516], ["Si", 0.3333, 0.5, 0.1516], ["Si", 0.5, 0.8333, 0.1516], ["Si", 0.5, 0.3333, 0.1516], ["Si", 0.6667, 0.6667, 0.1516], ["Si", 0.8333, 0.0, 0.1516], ["Si", 0.6667, 0.1667, 0.1516], ["Si", 0.8333, 0.5, 0.1516], ["Si", 0.0, 0.8333, 0.1516], ["Si", 0.0, 0.3333, 0.1516], ["C", 1.0, 0.5, 0.1641], ["C", 0.1667, 0.8333, 0.1641], ["C", 0.0, 0.0, 0.1641], ["C", 0.1667, 0.3333, 0.1641], ["C", 0.3333, 0.6667, 0.1641], ["C", 0.3333, 0.1667, 0.1641], ["C", 0.5, 0.5, 0.1641], ["C", 0.6667, 0.8333, 0.1641], ["C", 0.5, 1.0, 0.1641], ["C", 0.6667, 0.3333, 0.1641], ["C", 0.8333, 0.6667, 0.1641], ["C", 0.8333, 0.1667, 0.1641], ["Si", 1.0, 0.5, 0.2021], ["Si", 0.1667, 0.8333, 0.2021], ["Si", 0.0, 0.0, 0.2021], ["Si", 0.1667, 0.3333, 0.2021], ["Si", 0.3333, 0.6667, 0.2021], ["Si", 0.3333, 0.1667, 0.2021], ["Si", 0.5, 0.5, 0.2021], ["Si", 0.6667, 0.8333, 0.2021], ["Si", 0.5, 1.0, 0.2021], ["Si", 0.6667, 0.3333, 0.2021], ["Si", 0.8333, 0.6667, 0.2021], ["Si", 0.8333, 0.1667, 0.2021], ["C", 0.1667, 0.6667, 0.2147], ["C", 0.3333, 0.0, 0.2147], ["C", 0.1667, 0.1667, 0.2147], ["C", 0.3333, 0.5, 0.2147], ["C", 0.5, 0.8333, 0.2147], ["C", 0.5, 0.3333, 0.2147], ["C", 0.6667, 0.6667, 0.2147], ["C", 0.8333, 0.0, 0.2147], ["C", 0.6667, 0.1667, 0.2147], ["C", 0.8333, 0.5, 0.2147], ["C", 0.0, 0.8333, 0.2147], ["C", 0.0, 0.3333, 0.2147], ["H", 0.1667, 0.6667, 0.2362], ["H", 0.3333, 0.0, 0.2362], ["H", 0.1667, 0.1667, 0.2362], ["H", 0.3333, 0.5, 0.2362], ["H", 0.5, 0.8333, 0.2362], ["H", 0.5, 0.3333, 0.2362], ["H", 0.6667, 0.6667, 0.2362], ["H", 0.8333, 0.0, 0.2362], ["H", 0.6667, 0.1667, 0.2362], ["H", 0.8333, 0.5, 0.2362], ["H", 0.0, 0.8333, 0.2362], ["H", 0.0, 0.3333, 0.2362], ["N", 0.9459, 0.4468, 0.5835], ["O", 0.3911, 0.277, 0.8814], ["B", 0.6044, 0.9728, 0.9086], ["B", 0.7053, 0.8504, 0.6093], ["Sc", 0.4569, 0.3173, 0.7951], ["O", 0.3579, 0.0758, 0.6654], ["O", 0.6113, 0.3951, 0.665], ["O", 0.5023, 0.7118, 0.6698], ["B", 0.1347, 0.531, 0.9089], ["O", 0.4618, 0.9023, 0.9123], ["O", 0.4196, 0.4841, 0.7989], ["O", 0.4274, 0.2228, 0.7594], ["B", 0.2561, 0.2625, 0.8777], ["O", 0.9919, 0.8085, 0.9148], ["B", 0.0257, 0.294, 0.8212], ["O", 0.9642, 0.9791, 0.9678], ["N", 0.1523, 0.3823, 0.5859], ["Sc", 0.9063, 0.4596, 0.699], ["Sc", 0.358, 0.5327, 0.6094], ["O", 0.904, 0.924, 0.8834], ["O", 0.0125, 0.3809, 0.7183], ["O", 0.419, 0.3384, 0.9271], ["O", 0.0298, 0.0251, 0.8421], ["O", 0.0112, 0.8081, 0.6191], ["O", 0.2538, 0.8527, 0.7078], ["B", 0.3981, 0.8932, 0.8457], ["N", 0.3565, 0.9817, 0.8406], ["B", 0.5356, 0.9052, 0.6321], ["O", 0.145, 0.3464, 0.9675], ["O", 0.8091, 0.4214, 0.6239], ["O", 0.8409, 0.8664, 0.6785], ["B", 0.242, 0.0753, 0.6773], ["O", 0.5907, 0.2943, 0.9045], ["O", 0.5373, 0.013, 0.9665], ["O", 0.3396, 0.6822, 0.5798], ["O", 0.4832, 0.8648, 0.7028], ["N", 0.6646, 0.3492, 0.5839], ["O", 0.2503, 0.5808, 0.8066], ["B", 0.7219, 0.3901, 0.9098], ["B", 0.9422, 0.0954, 0.5939], ["N", 0.6653, 0.9415, 0.8851], ["B", 0.461, 0.3016, 0.9045], ["O", 0.3935, 0.1987, 0.5832], ["O", 0.1492, 0.2595, 0.7267], ["B", 0.545, 0.6123, 0.6689], ["O", 0.2452, 0.3773, 0.8704], ["B", 0.9528, 0.3373, 0.7772], ["O", 0.2676, 0.3919, 0.687], ["B", 0.7656, 0.9013, 0.8749], ["O", 0.5001, 0.9943, 0.645], ["B", 0.4414, 0.1334, 0.7445], ["B", 0.1332, 0.4069, 0.8662], ["O", 0.8266, 0.89, 0.928], ["B", 0.1997, 0.3775, 0.6632], ["O", 0.0345, 0.3034, 0.7619], ["B", 0.6464, 0.477, 0.689], ["O", 0.4559, 0.8105, 0.851], ["O", 0.6704, 0.927, 0.6275], ["B", 0.1875, 0.7304, 0.6921], ["B", 0.0352, 0.0315, 0.8683], ["O", 0.6614, 0.8374, 0.5829], ["O", 0.1094, 0.4205, 0.926], ["B", 0.7734, 0.4201, 0.7761], ["O", 0.6967, 0.0737, 0.9275], ["B", 0.1392, 0.1339, 0.8243], ["B", 0.8321, 0.903, 0.9552], ["B", 0.9167, 0.871, 0.9114], ["O", 0.1705, 0.8374, 0.5833], ["B", 0.555, 0.4238, 0.6434], ["O", 0.8461, 0.4829, 0.9157], ["O", 0.8582, 0.1452, 0.5821], ["B", 0.3689, 0.9944, 0.6454], ["B", 0.2209, 0.272, 0.7037], ["O", 0.354, 0.6857, 0.9673], ["B", 0.087, 0.4213, 0.9534], ["O", 0.875, 0.3522, 0.6649], ["O", 0.2646, 0.9201, 0.6265], ["O", 0.7253, 0.4607, 0.7076], ["O", 0.8467, 0.6814, 0.5828], ["O", 0.0297, 0.3386, 0.8475], ["Sc", 0.9885, 0.6567, 0.9413], ["B", 0.4196, 0.3356, 0.9544], ["O", 0.504, 0.3298, 0.6222], ["O", 0.9426, 0.3231, 0.8042], ["B", 0.8054, 0.41, 0.5965], ["O", 0.3582, 0.2029, 0.9671], ["O", 0.4829, 0.5052, 0.5827], ["B", 0.4214, 0.7537, 0.6849], ["O", 0.4239, 0.7804, 0.6192], ["O", 0.9885, 0.0118, 0.5813], ["N", 0.2748, 0.1543, 0.82], ["O", 0.8446, 0.6591, 0.967], ["O", 0.5323, 0.543, 0.6434], ["O", 0.595, 0.5737, 0.6905], ["B", 0.9694, 0.9194, 0.6736], ["B", 0.1482, 0.8574, 0.6098], ["B", 0.402, 0.9223, 0.7139], ["O", 0.2597, 0.1712, 0.6967], ["O", 0.4847, 0.4652, 0.9677], ["O", 0.1714, 0.8232, 0.9655], ["O", 0.6856, 0.4517, 0.7853], ["B", 0.8827, 0.3762, 0.6396], ["O", 0.0676, 0.2477, 0.6598], ["B", 0.008, 0.2301, 0.6355], ["O", 0.1381, 0.1295, 0.8847], ["B", 0.3807, 0.1133, 0.8277], ["Sc", 0.3272, 0.8077, 0.9415], ["O", 0.1067, 0.974, 0.668], ["B", 0.6768, 0.0785, 0.9541], ["B", 0.884, 0.7644, 0.6057], ["O", 0.5177, 0.2141, 0.8204], ["O", 0.1306, 0.5105, 0.8819], ["O", 0.1614, 0.6621, 0.9192], ["O", 0.4733, 0.9495, 0.5827], ["B", 0.4122, 0.813, 0.593], ["O", 0.2759, 0.6859, 0.6795], ["O", 0.9737, 0.1134, 0.6206], ["B", 0.0643, 0.3193, 0.7344], ["O", 0.7003, 0.849, 0.9681], ["O", 0.8653, 0.3891, 0.7655], ["O", 0.8008, 0.153, 0.9691], ["B", 0.5865, 0.8525, 0.8618], ["O", 0.0445, 0.6558, 0.6891], ["B", 0.5209, 0.2974, 0.5967], ["B", 0.3338, 0.534, 0.802], ["O", 0.2531, 0.4671, 0.6422], ["O", 0.0887, 0.2186, 0.8128], ["N", 0.0136, 0.4899, 0.9651], ["O", 0.7901, 0.7984, 0.618], ["N", 0.4584, 0.041, 0.7308], ["O", 0.9817, 0.3403, 0.6236], ["B", 0.0316, 0.3913, 0.5958], ["O", 0.6921, 0.8197, 0.8527]]}, "structure_after_r2scan": {"lattice_angstrom": [[9.228, 5.328, 0.0], [-9.228, 5.328, 0.0], [0.0, 0.0, 49.837]], "sites_fractional": [["Si", 0.9892, 0.4911, 0.5495], ["Si", 0.1654, 0.8343, 0.5505], ["Si", 0.0008, 0.0034, 0.5486], ["Si", 0.1644, 0.3446, 0.5521], ["Si", 0.3308, 0.6654, 0.5469], ["Si", 0.3446, 0.1734, 0.5511], ["Si", 0.4964, 0.5009, 0.5505], ["Si", 0.6667, 0.8316, 0.5498], ["Si", 0.4949, 0.9904, 0.5504], ["Si", 0.6649, 0.3352, 0.5495], ["Si", 0.8343, 0.6688, 0.55], ["Si", 0.8356, 0.1619, 0.5492], ["C", 0.1607, 0.6642, 0.5379], ["C", 0.3334, 0.0002, 0.5381], ["C", 0.1721, 0.1735, 0.5398], ["C", 0.3314, 0.5002, 0.5366], ["C", 0.5008, 0.8315, 0.5362], ["C", 0.5014, 0.3372, 0.5365], ["C", 0.6664, 0.6661, 0.538], ["C", 0.8316, 0.9966, 0.5361], ["C", 0.6648, 0.1628, 0.5394], ["C", 0.8309, 0.5015, 0.5368], ["C", 0.0009, 0.8358, 0.5375], ["C", 0.9968, 0.3305, 0.5363], ["Si", 0.1647, 0.6658, 0.4995], ["Si", 0.3333, 0.0002, 0.4998], ["Si", 0.1685, 0.169, 0.5004], ["Si", 0.3326, 0.4991, 0.4992], ["Si", 0.5008, 0.8333, 0.4989], ["Si", 0.5002, 0.3343, 0.4993], ["Si", 0.6664, 0.6662, 0.4997], ["Si", 0.8326, 0.999, 0.4989], ["Si", 0.6661, 0.1655, 0.5], ["Si", 0.8327, 0.5003, 0.4993], ["Si", 0.0002, 0.8338, 0.4995], ["Si", 0.9999, 0.3326, 0.4992], ["C", 0.1667, 0.5, 0.4868], ["C", 0.3333, 0.8333, 0.4868], ["C", 0.1667, 1.0, 0.4868], ["C", 0.3333, 0.3333, 0.4868], ["C", 0.5, 0.6667, 0.4868], ["C", 0.5, 0.1667, 0.4868], ["C", 0.6667, 0.5, 0.4868], ["C", 0.8333, 0.8333, 0.4868], ["C", 0.6667, 1.0, 0.4868], ["C", 0.8333, 0.3333, 0.4868], ["C", 0.0, 0.6667, 0.4868], ["C", 0.0, 0.1667, 0.4868], ["Si", 0.1667, 0.5, 0.4488], ["Si", 0.3333, 0.8333, 0.4488], ["Si", 0.1667, 1.0, 0.4488], ["Si", 0.3333, 0.3333, 0.4488], ["Si", 0.5, 0.6667, 0.4488], ["Si", 0.5, 0.1667, 0.4488], ["Si", 0.6667, 0.5, 0.4488], ["Si", 0.8333, 0.8333, 0.4488], ["Si", 0.6667, 1.0, 0.4488], ["Si", 0.8333, 0.3333, 0.4488], ["Si", 0.0, 0.6667, 0.4488], ["Si", 0.0, 0.1667, 0.4488], ["C", 0.1667, 0.6667, 0.4362], ["C", 0.3333, 0.0, 0.4362], ["C", 0.1667, 0.1667, 0.4362], ["C", 0.3333, 0.5, 0.4362], ["C", 0.5, 0.8333, 0.4362], ["C", 0.5, 0.3333, 0.4362], ["C", 0.6667, 0.6667, 0.4362], ["C", 0.8333, 0.0, 0.4362], ["C", 0.6667, 0.1667, 0.4362], ["C", 0.8333, 0.5, 0.4362], ["C", 0.0, 0.8333, 0.4362], ["C", 0.0, 0.3333, 0.4362], ["Si", 0.1667, 0.6667, 0.3983], ["Si", 0.3333, 0.0, 0.3983], ["Si", 0.1667, 0.1667, 0.3983], ["Si", 0.3333, 0.5, 0.3983], ["Si", 0.5, 0.8333, 0.3983], ["Si", 0.5, 0.3333, 0.3983], ["Si", 0.6667, 0.6667, 0.3983], ["Si", 0.8333, 0.0, 0.3983], ["Si", 0.6667, 0.1667, 0.3983], ["Si", 0.8333, 0.5, 0.3983], ["Si", 0.0, 0.8333, 0.3983], ["Si", 0.0, 0.3333, 0.3983], ["C", 1.0, 0.5, 0.3858], ["C", 0.1667, 0.8333, 0.3858], ["C", 0.0, 0.0, 0.3858], ["C", 0.1667, 0.3333, 0.3858], ["C", 0.3333, 0.6667, 0.3858], ["C", 0.3333, 0.1667, 0.3858], ["C", 0.5, 0.5, 0.3858], ["C", 0.6667, 0.8333, 0.3858], ["C", 0.5, 1.0, 0.3858], ["C", 0.6667, 0.3333, 0.3858], ["C", 0.8333, 0.6667, 0.3858], ["C", 0.8333, 0.1667, 0.3858], ["Si", 1.0, 0.5, 0.3478], ["Si", 0.1667, 0.8333, 0.3478], ["Si", 0.0, 0.0, 0.3478], ["Si", 0.1667, 0.3333, 0.3478], ["Si", 0.3333, 0.6667, 0.3478], ["Si", 0.3333, 0.1667, 0.3478], ["Si", 0.5, 0.5, 0.3478], ["Si", 0.6667, 0.8333, 0.3478], ["Si", 0.5, 1.0, 0.3478], ["Si", 0.6667, 0.3333, 0.3478], ["Si", 0.8333, 0.6667, 0.3478], ["Si", 0.8333, 0.1667, 0.3478], ["C", 0.1667, 0.6667, 0.3351], ["C", 0.3333, 0.0, 0.3351], ["C", 0.1667, 0.1667, 0.3351], ["C", 0.3333, 0.5, 0.3351], ["C", 0.5, 0.8333, 0.3351], ["C", 0.5, 0.3333, 0.3351], ["C", 0.6667, 0.6667, 0.3351], ["C", 0.8333, 0.0, 0.3351], ["C", 0.6667, 0.1667, 0.3351], ["C", 0.8333, 0.5, 0.3351], ["C", 0.0, 0.8333, 0.3351], ["C", 0.0, 0.3333, 0.3351], ["H", 0.1667, 0.6667, 0.3137], ["H", 0.3333, 0.0, 0.3137], ["H", 0.1667, 0.1667, 0.3137], ["H", 0.3333, 0.5, 0.3137], ["H", 0.5, 0.8333, 0.3137], ["H", 0.5, 0.3333, 0.3137], ["H", 0.6667, 0.6667, 0.3137], ["H", 0.8333, 0.0, 0.3137], ["H", 0.6667, 0.1667, 0.3137], ["H", 0.8333, 0.5, 0.3137], ["H", 0.0, 0.8333, 0.3137], ["H", 0.0, 0.3333, 0.3137], ["Si", 0.0037, 0.4973, 0.9986], ["Si", 0.1651, 0.8295, 0.9981], ["Si", 0.9944, 0.9963, 0.9999], ["Si", 0.1615, 0.3352, 0.9993], ["Si", 0.3357, 0.6694, 0.9989], ["Si", 0.3355, 0.1698, 0.9992], ["Si", 0.4973, 0.4975, 0.0], ["Si", 0.6706, 0.8346, 0.0007], ["Si", 0.5049, 0.0011, 0.9999], ["Si", 0.6685, 0.3353, 0.0073], ["Si", 0.8341, 0.6653, 0.9988], ["Si", 0.8313, 0.166, 0.0015], ["C", 0.1677, 0.6669, 0.0123], ["C", 0.3347, 0.0006, 0.0103], ["C", 0.1657, 0.1665, 0.0106], ["C", 0.3324, 0.4999, 0.012], ["C", 0.5035, 0.8352, 0.0124], ["C", 0.4996, 0.3332, 0.0136], ["C", 0.6658, 0.6642, 0.0118], ["C", 0.8334, 0.0012, 0.0138], ["C", 0.6653, 0.1667, 0.0138], ["C", 0.837, 0.5012, 0.0125], ["C", 0.0007, 0.8329, 0.012], ["C", 0.9969, 0.3308, 0.0134], ["Si", 0.1668, 0.6665, 0.0499], ["Si", 0.3329, 0.9993, 0.0496], ["Si", 0.1659, 0.1662, 0.0497], ["Si", 0.3329, 0.5005, 0.05], ["Si", 0.5002, 0.8333, 0.0503], ["Si", 0.4995, 0.3333, 0.0515], ["Si", 0.6663, 0.6664, 0.0501], ["Si", 0.8338, 0.0004, 0.0509], ["Si", 0.6663, 0.1662, 0.0517], ["Si", 0.8349, 0.5008, 0.0509], ["Si", 0.0002, 0.8331, 0.0499], ["Si", 0.9999, 0.333, 0.0506], ["C", 0.1667, 0.5, 0.063], ["C", 0.3333, 0.8333, 0.063], ["C", 0.1667, 1.0, 0.063], ["C", 0.3333, 0.3333, 0.063], ["C", 0.5, 0.6667, 0.063], ["C", 0.5, 0.1667, 0.063], ["C", 0.6667, 0.5, 0.063], ["C", 0.8333, 0.8333, 0.063], ["C", 0.6667, 1.0, 0.063], ["C", 0.8333, 0.3333, 0.063], ["C", 0.0, 0.6667, 0.063], ["C", 0.0, 0.1667, 0.063], ["Si", 0.1667, 0.5, 0.101], ["Si", 0.3333, 0.8333, 0.101], ["Si", 0.1667, 1.0, 0.101], ["Si", 0.3333, 0.3333, 0.101], ["Si", 0.5, 0.6667, 0.101], ["Si", 0.5, 0.1667, 0.101], ["Si", 0.6667, 0.5, 0.101], ["Si", 0.8333, 0.8333, 0.101], ["Si", 0.6667, 1.0, 0.101], ["Si", 0.8333, 0.3333, 0.101], ["Si", 0.0, 0.6667, 0.101], ["Si", 0.0, 0.1667, 0.101], ["C", 0.1667, 0.6667, 0.1137], ["C", 0.3333, 0.0, 0.1137], ["C", 0.1667, 0.1667, 0.1137], ["C", 0.3333, 0.5, 0.1137], ["C", 0.5, 0.8333, 0.1137], ["C", 0.5, 0.3333, 0.1137], ["C", 0.6667, 0.6667, 0.1137], ["C", 0.8333, 0.0, 0.1137], ["C", 0.6667, 0.1667, 0.1137], ["C", 0.8333, 0.5, 0.1137], ["C", 0.0, 0.8333, 0.1137], ["C", 0.0, 0.3333, 0.1137], ["Si", 0.1667, 0.6667, 0.1516], ["Si", 0.3333, 0.0, 0.1516], ["Si", 0.1667, 0.1667, 0.1516], ["Si", 0.3333, 0.5, 0.1516], ["Si", 0.5, 0.8333, 0.1516], ["Si", 0.5, 0.3333, 0.1516], ["Si", 0.6667, 0.6667, 0.1516], ["Si", 0.8333, 0.0, 0.1516], ["Si", 0.6667, 0.1667, 0.1516], ["Si", 0.8333, 0.5, 0.1516], ["Si", 0.0, 0.8333, 0.1516], ["Si", 0.0, 0.3333, 0.1516], ["C", 1.0, 0.5, 0.1641], ["C", 0.1667, 0.8333, 0.1641], ["C", 0.0, 0.0, 0.1641], ["C", 0.1667, 0.3333, 0.1641], ["C", 0.3333, 0.6667, 0.1641], ["C", 0.3333, 0.1667, 0.1641], ["C", 0.5, 0.5, 0.1641], ["C", 0.6667, 0.8333, 0.1641], ["C", 0.5, 1.0, 0.1641], ["C", 0.6667, 0.3333, 0.1641], ["C", 0.8333, 0.6667, 0.1641], ["C", 0.8333, 0.1667, 0.1641], ["Si", 1.0, 0.5, 0.2021], ["Si", 0.1667, 0.8333, 0.2021], ["Si", 0.0, 0.0, 0.2021], ["Si", 0.1667, 0.3333, 0.2021], ["Si", 0.3333, 0.6667, 0.2021], ["Si", 0.3333, 0.1667, 0.2021], ["Si", 0.5, 0.5, 0.2021], ["Si", 0.6667, 0.8333, 0.2021], ["Si", 0.5, 1.0, 0.2021], ["Si", 0.6667, 0.3333, 0.2021], ["Si", 0.8333, 0.6667, 0.2021], ["Si", 0.8333, 0.1667, 0.2021], ["C", 0.1667, 0.6667, 0.2147], ["C", 0.3333, 0.0, 0.2147], ["C", 0.1667, 0.1667, 0.2147], ["C", 0.3333, 0.5, 0.2147], ["C", 0.5, 0.8333, 0.2147], ["C", 0.5, 0.3333, 0.2147], ["C", 0.6667, 0.6667, 0.2147], ["C", 0.8333, 0.0, 0.2147], ["C", 0.6667, 0.1667, 0.2147], ["C", 0.8333, 0.5, 0.2147], ["C", 0.0, 0.8333, 0.2147], ["C", 0.0, 0.3333, 0.2147], ["H", 0.1667, 0.6667, 0.2362], ["H", 0.3333, 0.0, 0.2362], ["H", 0.1667, 0.1667, 0.2362], ["H", 0.3333, 0.5, 0.2362], ["H", 0.5, 0.8333, 0.2362], ["H", 0.5, 0.3333, 0.2362], ["H", 0.6667, 0.6667, 0.2362], ["H", 0.8333, 0.0, 0.2362], ["H", 0.6667, 0.1667, 0.2362], ["H", 0.8333, 0.5, 0.2362], ["H", 0.0, 0.8333, 0.2362], ["H", 0.0, 0.3333, 0.2362], ["N", 0.9456, 0.4458, 0.5832], ["O", 0.3691, 0.2549, 0.8855], ["B", 0.5992, 0.9725, 0.9088], ["B", 0.7074, 0.8459, 0.6094], ["Sc", 0.4622, 0.2978, 0.8002], ["O", 0.3486, 0.0515, 0.6673], ["O", 0.6102, 0.3847, 0.6653], ["O", 0.4927, 0.6955, 0.6715], ["B", 0.1311, 0.5295, 0.9084], ["O", 0.4567, 0.9116, 0.9125], ["O", 0.4395, 0.4757, 0.8042], ["O", 0.4462, 0.2033, 0.7643], ["B", 0.2374, 0.2447, 0.8807], ["O", 0.9815, 0.7993, 0.9142], ["B", 0.0268, 0.2936, 0.8227], ["O", 0.961, 0.9768, 0.9674], ["N", 0.1503, 0.3805, 0.5857], ["Sc", 0.9084, 0.4519, 0.7043], ["Sc", 0.3556, 0.5225, 0.6107], ["O", 0.886, 0.9057, 0.8828], ["O", 0.9957, 0.3416, 0.7184], ["O", 0.4775, 0.3455, 0.9282], ["O", 0.0193, 0.0107, 0.8424], ["O", 0.0135, 0.8005, 0.6194], ["O", 0.2871, 0.8575, 0.7174], ["B", 0.378, 0.8964, 0.8509], ["N", 0.3176, 0.9733, 0.8499], ["B", 0.5352, 0.8923, 0.6334], ["O", 0.143, 0.3461, 0.9672], ["O", 0.8148, 0.4326, 0.6237], ["O", 0.8268, 0.7781, 0.6758], ["B", 0.2308, 0.0406, 0.6806], ["O", 0.6026, 0.2981, 0.8947], ["O", 0.536, 0.014, 0.9665], ["O", 0.3386, 0.678, 0.58], ["O", 0.5063, 0.8651, 0.7043], ["N", 0.6652, 0.3492, 0.5841], ["O", 0.2436, 0.5195, 0.822], ["B", 0.7269, 0.3868, 0.9048], ["B", 0.9421, 0.0954, 0.594], ["N", 0.6549, 0.9354, 0.8855], ["B", 0.4737, 0.2952, 0.9031], ["O", 0.3954, 0.1953, 0.583], ["O", 0.1503, 0.2442, 0.7288], ["B", 0.5362, 0.5959, 0.6706], ["O", 0.2325, 0.363, 0.8735], ["B", 0.968, 0.3468, 0.7782], ["O", 0.2579, 0.3609, 0.6871], ["B", 0.7511, 0.8914, 0.8745], ["O", 0.4967, 0.9771, 0.6469], ["B", 0.4756, 0.1304, 0.7479], ["B", 0.125, 0.3967, 0.8672], ["O", 0.8197, 0.8838, 0.9279], ["B", 0.1881, 0.3573, 0.6643], ["O", 0.0515, 0.313, 0.7635], ["B", 0.6383, 0.4608, 0.69], ["O", 0.4462, 0.8207, 0.851], ["O", 0.6705, 0.9178, 0.6282], ["B", 0.2044, 0.7248, 0.7052], ["B", 0.0198, 0.015, 0.8685], ["O", 0.6628, 0.8356, 0.5829], ["O", 0.1055, 0.4194, 0.9258], ["B", 0.7878, 0.4189, 0.7793], ["O", 0.695, 0.071, 0.9276], ["B", 0.1294, 0.126, 0.8258], ["B", 0.8283, 0.9003, 0.955], ["B", 0.9045, 0.8605, 0.9108], ["O", 0.172, 0.8385, 0.5831], ["B", 0.5544, 0.4167, 0.6441], ["O", 0.8417, 0.4746, 0.9154], ["O", 0.858, 0.1446, 0.5819], ["B", 0.3654, 0.9766, 0.647], ["B", 0.2125, 0.2468, 0.7051], ["O", 0.3516, 0.6876, 0.9669], ["B", 0.084, 0.4206, 0.9531], ["O", 0.9194, 0.4163, 0.6653], ["O", 0.2677, 0.9095, 0.6266], ["O", 0.7206, 0.4481, 0.7083], ["O", 0.8504, 0.6773, 0.5827], ["O", 0.0158, 0.3189, 0.8499], ["Sc", 0.9815, 0.6518, 0.9407], ["B", 0.4373, 0.337, 0.9542], ["O", 0.5026, 0.3254, 0.6223], ["O", 0.9539, 0.3353, 0.8052], ["B", 0.8067, 0.4127, 0.5966], ["O", 0.3622, 0.2032, 0.9666], ["O", 0.4788, 0.4995, 0.5826], ["B", 0.4264, 0.7422, 0.6898], ["O", 0.4261, 0.7712, 0.6194], ["O", 0.9884, 0.0112, 0.5814], ["N", 0.2697, 0.1553, 0.8233], ["O", 0.8407, 0.6569, 0.9669], ["O", 0.533, 0.5366, 0.6444], ["O", 0.5722, 0.545, 0.6924], ["B", 0.9587, 0.8502, 0.6759], ["B", 0.1508, 0.8516, 0.6101], ["B", 0.4391, 0.93, 0.7182], ["O", 0.2421, 0.1391, 0.6986], ["O", 0.4861, 0.4654, 0.9676], ["O", 0.1666, 0.8223, 0.9652], ["O", 0.696, 0.4354, 0.7911], ["B", 0.9003, 0.4049, 0.64], ["O", 0.047, 0.2403, 0.661], ["B", 0.9997, 0.2293, 0.6359], ["O", 0.1164, 0.1116, 0.8859], ["B", 0.3623, 0.1049, 0.8346], ["Sc", 0.3218, 0.8091, 0.9411], ["O", 0.0989, 0.9226, 0.6737], ["B", 0.6751, 0.0773, 0.9542], ["B", 0.8867, 0.7589, 0.6058], ["O", 0.5052, 0.1954, 0.8282], ["O", 0.1273, 0.5079, 0.8816], ["O", 0.1582, 0.6609, 0.9189], ["O", 0.4731, 0.9439, 0.583], ["B", 0.4142, 0.8076, 0.5934], ["O", 0.2779, 0.6687, 0.6904], ["O", 0.9727, 0.1153, 0.6205], ["B", 0.0638, 0.303, 0.7357], ["O", 0.697, 0.8484, 0.968], ["O", 0.8827, 0.4014, 0.766], ["O", 0.7993, 0.153, 0.9691], ["B", 0.5747, 0.8542, 0.8617], ["O", 0.0603, 0.6541, 0.7066], ["B", 0.5216, 0.295, 0.5969], ["B", 0.341, 0.499, 0.813], ["O", 0.2482, 0.4456, 0.6429], ["O", 0.0763, 0.2067, 0.8139], ["N", 0.0111, 0.489, 0.9649], ["O", 0.7943, 0.7957, 0.6175], ["N", 0.5158, 0.0596, 0.7322], ["O", 0.9782, 0.3409, 0.6237], ["B", 0.0297, 0.3893, 0.5959], ["O", 0.6763, 0.8167, 0.8519]]}, "definitions": "The barrier for holes is the channel's valence edge less the insulator's, and that for electrons is the insulator's conduction edge less the channel's. By our own rule, the glass's valence edge passes over one filled level for every 20 anions, which in oxides usually puts it 0.2 to 0.7 eV under the highest, and with nitrogen can put it further. Its conduction edge passes over up to as many empty levels that are spread over fewer than ten atoms.", "run_times": ["r²SCAN and HSE06 on the channel's crystal (8 atoms): 8 s on 16 vCPUs (Intel Xeon).", "melt, quench and vibrations of the glass with PET-MAD, 6 runs (131 atoms): 1,774 to 3,692 s each on 4 vCPUs (AMD EPYC, Intel Xeon).", "r²SCAN relaxation of the glass in the DFT code, 6 runs (131 atoms): 337 to 833 s each on 16 vCPUs (AMD EPYC, Intel Xeon).", "levels of the glass in the DFT code, once with HSE06 and twice with dielectric-dependent PBE0, 6 runs (131 atoms): 321 to 393 s each on 16 vCPUs (AMD EPYC, Intel Xeon).", "melt and quench of the insulator on the channel with PET-MAD, 10 runs (301 atoms): 750 to 4,580 s each on 16 vCPUs (AMD EPYC, Intel Xeon).", "r²SCAN relaxation of the stack in the DFT code, 10 runs (397 atoms): 184 to 503 s each on 16 vCPUs (AMD EPYC, Intel Xeon)."]}